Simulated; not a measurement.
{"formula": "BiSe", "space_group": "P-3m1", "property": "orbital make-up of the electronic states", "method": {"name": "r²SCAN+rVV10, with Löwdin's projections of the states", "program": "our DFT code", "known_error": "In our tests on 61 crystals, our DFT code and VASP agreed within 0.05 eV on a centre and 1 point on a share nine times in ten, but another choice of orbitals often changes a share by 10 to 60% of itself, and typically moves a centre by 0.1 eV, or by 0.3 for an early metal's d and 0.7 for a metal's p."}, "notes": ["Our DFT code projects the states on free atoms' orbitals, made orthogonal by Löwdin's method, and our own script averages over energy, so counts and shares are approximate.", "A shell's centre is the mean energy of the middle 80% of its filled states, over all its element's atoms, and its marks are the means around their 10% and 90% points. Its count includes its share of the bonds, so a formally empty shell has one too.", "Energies are from the Fermi level, and states are counted down to −17 eV. A shell may have gaps between its marks, so its centre is a mean and needn't be a level. Weight in a distant band can pull a mark far out, and the centre too.", "Densities of states are of both spins, and are converged to about 5%, except beside narrow peaks and in dips. Those at the Fermi level are averaged over about 0.1 eV, so beside a steep edge they take in its tail.", "The rest of the states lies in shells that aren't named, such as most elements' outer s, or in no orbital, as between the atoms.", "These states are calculated without spin–orbit coupling, which would split Bi 6p and Se 4p."], "caution": "The crystal's structure or ground state is in some doubt; see the notes after the results.", "values": {"filled_shells": {"Bi 6s": {"electrons_per_atom": 1.9, "centre_eV": -11.08, "lower_mark_eV": -14.0, "upper_mark_eV": -5.3}, "Bi 6p": {"electrons_per_atom": 2.6, "centre_eV": null, "lower_mark_eV": null, "upper_mark_eV": -1.1}, "Se 4p": {"electrons_per_atom": 4.5, "centre_eV": -3.39, "lower_mark_eV": -6.0, "upper_mark_eV": -1.7}}, "states_at_the_fermi_level_per_eV_per_atom": 0.057, "mean_states_per_eV_per_atom_in_ranges_from_the_fermi_level": {"−1.5 to 0 eV": 0.23, "−0.3 to 0 eV": 0.061, "0 to 0.3 eV": 0.081, "0 to 1.5 eV": 0.48}, "shares_at_the_fermi_level_percent": {"Bi 6p": 84, "Se 4p": 8, "Bi 6s": 1, "the rest": 7}, "states_at_the_fermi_level_per_eV_per_atom_of_its_element": {"Bi 6s": 0.001, "Bi 6p": 0.096, "Se 4p": 0.009}}, "structure": {"cell": {"a": 4.211, "c": 23.488}, "sites": [["Bi", "2c", 0, 0, 0.1227], ["Bi", "2d", "1/3", "2/3", 0.2838], ["Bi", "2d", "1/3", "2/3", 0.5375], ["Se", "2c", 0, 0, 0.3495], ["Se", "2d", "1/3", "2/3", 0.0584], ["Se", "2d", "1/3", "2/3", 0.7958]], "relaxed_in": "r²SCAN+rVV10", "starting_structure": "a calculated one from the Materials Project"}, "ground_state": {"method": "r²SCAN+rVV10", "program": "our DFT code", "energy_above_hull_meV_per_atom": 5, "magnetic_order": "none"}, "notes_on_the_results": {"notes": ["Part of Bi 6p lies far down, among the s bands, which pull its lower mark down to −10.0 eV, and can pull its centre too, which comes out at −3.79 eV, so neither is given as a value.", "Within 1.5 eV of the Fermi level the density of states, per eV and atom and averaged over about 0.1 eV, is highest (0.89) at +1.40 eV. Within 1.5 eV of the Fermi level it is lowest (0.045) at −0.05 eV.", "The remaining notes are on the crystal's structure and ground state.", "Learned potentials relaxed some other structures of this formula and put them higher, and DFT didn't calculate them, so one may still be lower.", "The ground state's bands, in r²SCAN+rVV10, touch or overlap only slightly, and that functional can close a real gap."]}, "run_times": {"this_property": ["Our DFT code, r²SCAN+rVV10 single point with density of states (12 atoms, 300 k-points, 972-point k-mesh for the density of states): 37 s on 16 vCPUs (Intel Xeon)."]}}